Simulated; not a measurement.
{"property": "how strain changes a hop's barrier", "host": "fcc Ir", "formula": "Ir", "defect": "Mo on a site of Ir paired with a vacancy of Ir", "symbol": "Mo_Ir–v_Ir", "method": "Plane-wave PAW DFT, in a supercell of 108 sites with 4×4×4 k-points, Methfessel–Paxton smearing of 0.2 eV and the defect's own symmetry, at 0 K and without vibrations, dispersion or spin–orbit coupling. The starts are the lowest form and the highest saddle of the lowest path for long-range travel that a search with elastic bands had found in r²SCAN, without strain and with an older build. That path keeps the vacancy within 3.9 Å of the guest. PBEsol relaxed the atoms to 0.005 eV/Å without strain, and to 0.01 at each strain of the series. The saddle, to twice those forces, came from a minimum-mode search on 2×2×2 k-points that tested its curvature and order once but not its ends, and was mostly followed by relaxations across that mode and our own Newton steps along it. r²SCAN and RPBE each moved the atoms again, without strain. Each method has its own lattice and elastic constants, and its cutoff's middle is 390 eV in PBEsol, 570 eV in r²SCAN and 390 eV in RPBE. Each relaxed cell was searched for lower electronic states of that symmetry. A strained one starts from the unstrained structure and magnetic order, so another form may come lower under strain. Dipoles come from the stress less the perfect supercell's, averaged over the defect's own symmetry.", "known_error": "This kind missed its check against measurements. The main methods missed five measured migration volumes, all small and four of them in metals, by 93% of their mean size on average, and one in its sign. PBEsol came within 15% on average of ten activation volumes of diffusion in Cu, Ag, Au and Al, but those are mostly the vacancy's formation. Five interstitials' anisotropies at rest in bcc metals came within 4% on average, though four were measured only as one range. No compound or saddle's anisotropy was checked. The k-mesh suits the barrier and the migration volume, in which its error mostly cancels, but is coarse for each state's own relaxation volume and dipole. ", "definitions": "Strain and stress are positive in tension. The conventional cell's a lies along x and its b in the plane of x and y, and tensors are listed as xx, yy, zz, yz, xz and xy. The elastic dipole is minus the formation energy's slope in the strain, with the atoms' chemical potentials fixed. The relaxation volume is that energy's slope in the pressure, where 1 Å³ is 6.24 meV/GPa. It's the crystal's change of volume at a fixed number of sites. An atom's listed neighbours are only its nearest, and may leave out bonds that are over about a tenth longer. So these volumes and the series leave out the new site that a vacancy's atom may take elsewhere, which its formation volume and enthalpy would include. The barrier is the saddle's energy over the lowest form's, which needn't lie beside it, and leaves out the defect's formation. The migration dipole is the saddle's less the mean over the lowest form's orientations, and a positive migration volume means that pressure raises the barrier. Under biaxial strain the crystal is a film on the named plane with a free face, and under uniaxial stress a bar along the named direction with free sides, both by linear elasticity. Slopes are for the printed orientation under each equivalent plane or direction. The series takes at each sign the one that lowers the energy most, as if the defect could turn, and does so for the form and the saddle separately, so it gives the easiest copy of this hop, which needn't be enough for long-range travel. The barrier's slopes hold only while a strain splits the lowest form's orientations by less than kT.", "notes": ["Another saddle on the path lay within 0.15 eV of this one, and could become the highest under strain.", "Another form lay within 0.15 eV of the lowest, and could fall below it under strain."], "host_crystal": {"space_group": "Fm-3m", "a_b_c_Å": {"PBEsol": [3.83, 3.83, 3.83], "r²SCAN": [3.845, 3.845, 3.845], "RPBE": [3.886, 3.886, 3.886]}, "volume_per_atom_Å3": {"PBEsol": 14.05, "r²SCAN": 14.21, "RPBE": 14.67}, "bulk_modulus_GPa": {"PBEsol": 387, "r²SCAN": 378, "RPBE": 332}, "elastic_constants_in_PBEsol_GPa": {"C11": 649, "C12": 257, "C44": 286}}, "lowest_form": {"structure_in_PBEsol": {"point_group_within_0.04_Å": "4mm", "in_words": "One Mo has 12 Ir at 2.68 to 2.72 Å, and lies on a site of Ir, which in the perfect crystal has 12 neighbours at a mean 2.71 Å. A site of Ir, which in the perfect crystal has 12 neighbours at a mean 2.71 Å, is empty, with 12 Ir at 2.67 to 2.68 Å from its middle.", "nearest_atoms_Å": ["Mo 1.90 0.00 0.00", "Ir -3.79 1.89 0.00", "Ir -3.79 0.00 1.89", "Ir -1.90 1.89 1.89", "Ir -3.79 -1.89 0.00", "Ir -1.90 -1.89 1.89", "Ir -3.79 0.00 -1.89", "Ir -1.90 1.89 -1.89", "Ir -1.90 -1.89 -1.89", "Ir 0.00 1.89 0.00", "Ir 0.00 0.00 1.89", "Ir 0.00 -1.89 0.00", "Ir 0.00 0.00 -1.89", "Ir 1.92 1.90 1.90", "Ir 1.92 -1.90 1.90", "Ir 1.92 1.90 -1.90", "Ir 1.92 -1.90 -1.90", "Ir 3.83 1.91 0.00", "Ir 3.83 0.00 1.91", "Ir 3.83 -1.91 0.00"]}, "Bader_charges_and_volumes_in_PBEsol": "Mo +1.10 e and 11.4 Å³", "elastic_dipole_eV": {"PBEsol": [-10.5, -10.9, -10.9, 0.0, 0.0, 0.0], "r²SCAN": [-10.3, -10.5, -10.5, 0.0, 0.0, 0.0], "RPBE": [-9.3, -9.7, -9.7, 0.0, 0.0, 0.0]}, "relaxation_volume_Å3": {"PBEsol": -4.4, "r²SCAN": -4.4, "RPBE": -4.6}}, "saddle": {"structure_in_PBEsol": {"point_group_within_0.04_Å": "mmm", "in_words": "One Mo lies between the sites, with 4 Ir at 2.46 Å. A site of Ir, which in the perfect crystal has 12 neighbours at a mean 2.71 Å, is empty, with 11 Ir at 2.62 to 2.81 Å from its middle. A second has the same distances.", "nearest_atoms_Å": ["Mo 0.00 0.00 0.00", "Ir 0.98 -0.98 2.02", "Ir -0.98 0.98 2.02", "Ir 0.98 -0.98 -2.02", "Ir -0.98 0.98 -2.02", "Ir -2.80 0.91 0.00", "Ir -0.91 2.80 0.00", "Ir 2.80 -0.91 0.00", "Ir 0.91 -2.80 0.00", "Ir 2.86 2.86 0.00", "Ir -2.86 -2.86 0.00", "Ir -2.86 -0.97 1.90", "Ir 0.97 2.86 1.90", "Ir 2.86 0.97 1.90", "Ir -0.97 -2.86 1.90", "Ir -2.86 -0.97 -1.90", "Ir 0.97 2.86 -1.90", "Ir 2.86 0.97 -1.90", "Ir -0.97 -2.86 -1.90"]}, "change_in_the_cell's_moment_μB": {"PBEsol": 0.0, "r²SCAN": 0.7, "RPBE": 0.0}, "guest's_moment_μB": {"PBEsol": 0.0, "r²SCAN": 0.7, "RPBE": 0.0}, "Bader_charges_and_volumes_in_PBEsol": "Mo +1.13 e and 13.7 Å³", "elastic_dipole_eV": {"PBEsol": [-8.7, -8.7, 6.3, 0.0, 0.0, -0.3], "r²SCAN": [-7.9, -7.9, 7.7, 0.0, 0.0, 0.1], "RPBE": [-7.5, -7.5, 6.3, 0.0, 0.0, 0.0]}, "relaxation_volume_Å3": {"PBEsol": -1.5, "r²SCAN": -1.2, "RPBE": -1.4}}, "hop": {"largest_moves_between_its_ends": "Mo by (1.9, 1.9, 0.0) Å", "barrier_eV": {"PBEsol": 2.98, "r²SCAN": 2.87, "RPBE": 2.74}, "migration_dipole_eV": {"PBEsol": [2.1, 2.1, 17.1, 0.0, 0.0, -0.3], "r²SCAN": [2.5, 2.5, 18.1, 0.0, 0.0, 0.1], "RPBE": [2.0, 2.0, 15.9, 0.0, 0.0, 0.0]}, "migration_volume_Å3": {"PBEsol": 2.9, "r²SCAN": 3.3, "RPBE": 3.2}, "slopes_of_the_barrier": {"meV_per_%_of_biaxial_strain": {"(1 1 1), (1 1 -1)": {"PBEsol": -108, "r²SCAN": -114, "RPBE": -100}, "(1 -1 -1), (1 -1 1)": {"PBEsol": -103, "r²SCAN": -116, "RPBE": -100}}, "meV_per_%_of_strain_under_uniaxial_stress": {"[1 0 0], [0 1 0]": {"PBEsol": 33, "r²SCAN": 33, "RPBE": 29}, "[0 0 1]": {"PBEsol": -159, "r²SCAN": -167, "RPBE": -148}}}, "classical_rates_with_an_assumed_prefactor_of_1e13_per_s": {"at_400_°C": {"log10_of_hops_per_s": {"PBEsol": -9.3, "r²SCAN": -8.5, "RPBE": -7.5}, "factor_at_1_GPa_of_pressure": {"PBEsol": 0.73, "r²SCAN": 0.7, "RPBE": 0.71}, "range_of_the_methods_in_decades": 1.8}}}, "agreement_of_the_methods": "Each of the defect's volumes and slopes has 3 methods. Of the 7 that aren't close to zero, they agree on every sign, and their range is a median 12% of the largest size.", "series_in_PBEsol": {"hydrostatic_pressure": {"volume_change_%": [-1.5, 0.0, 1.5], "pressure_GPa": [6.04, 0.0, -5.57], "lowest_form": {"mean_distance_from_Mo_to_its_12_nearest_Ir_Å": [2.683, 2.696, 2.709], "mean_distance_from_an_empty_site_of_Ir_to_its_neighbours_Å": [2.655, 2.672, 2.69]}, "saddle": {"mean_distance_from_Mo_to_its_4_nearest_Ir_Å": [2.444, 2.456, 2.467], "mean_distance_from_an_empty_site_of_Ir_to_its_neighbours_less_any_that_has_left_its_site_Å": [2.702, 2.718, 2.733]}, "barrier_eV": [3.089, 2.981, 2.875]}, "biaxial_strain_on_(1 1 1)_unless_another_is_named": {"strain_%": [-2.0, -1.0, 0.0, 1.0, 2.0], "stress_GPa": [-19.63, -9.21, 0.0, 8.11, 15.22], "volume_change_per_unit_strain": 1.49, "lowest_form": {"mean_distance_from_Mo_to_its_12_nearest_Ir_Å": [2.67, 2.683, 2.696, 2.708, 2.721], "mean_distance_from_an_empty_site_of_Ir_to_its_neighbours_Å": [2.639, 2.656, 2.672, 2.69, 2.708]}, "saddle": {"plane": ["(1 -1 -1)", "(1 -1 -1)", null, "(1 1 1)", "(1 1 1)"], "mean_distance_from_Mo_to_its_4_nearest_Ir_Å": [2.439, 2.447, 2.456, 2.47, 2.486], "mean_distance_from_an_empty_site_of_Ir_to_its_neighbours_less_any_that_has_left_its_site_Å": [2.689, 2.703, 2.718, 2.735, 2.752]}, "barrier_eV": [3.154, 3.076, 2.981, 2.859, 2.711]}, "uniaxial_stress_along_[1 0 0]_unless_another_is_named": {"strain_%": [-1.0, 0.0, 1.0], "stress_GPa": [-5.1, 0.0, 4.96], "volume_change_per_unit_strain": 0.43, "lowest_form": {"direction": ["[0 1 0]", null, "[1 0 0]"], "mean_distance_from_Mo_to_its_12_nearest_Ir_Å": [2.692, 2.696, 2.699], "mean_distance_from_an_empty_site_of_Ir_to_its_neighbours_Å": [2.667, 2.672, 2.677]}, "saddle": {"direction": ["[1 0 0]", null, "[0 0 1]"], "mean_distance_from_Mo_to_its_4_nearest_Ir_Å": [2.457, 2.456, 2.468], "mean_distance_from_an_empty_site_of_Ir_to_its_neighbours_less_any_that_has_left_its_site_Å": [2.713, 2.718, 2.722]}, "barrier_eV": [2.938, 2.981, 2.823]}}, "run_times": ["PBEsol relaxation and search for lower states of the perfect supercell, in the DFT code (108 atoms): 64 s on 32 vCPUs (AMD EPYC).", "PBEsol relaxation and search for lower states, in the DFT code (107 atoms): 815 s on 32 vCPUs (Intel Xeon).", "PBEsol relaxations and searches for lower states under strain of the perfect supercell, in the DFT code, 6 runs (108 atoms): 132 to 537 s each on 32 vCPUs (AMD EPYC).", "PBEsol relaxations and searches for lower states under strain, in the DFT code, 3 runs (107 atoms): 912 to 2,481 s each on 32 vCPUs (AMD EPYC, Intel Xeon).", "PBEsol saddle search, in the DFT code (107 atoms): 456 s on 32 vCPUs (Intel Xeon).", "PBEsol saddle search and search for lower states, in the DFT code (107 atoms): 503 s on 32 vCPUs (Intel Xeon).", "PBEsol saddle searches and searches for lower states under strain, in the DFT code, 3 runs (107 atoms): 696 to 1,778 s each on 32 vCPUs (AMD EPYC).", "r²SCAN relaxation and search for lower states of the perfect supercell, in the DFT code (108 atoms): 136 s on 32 vCPUs (AMD EPYC).", "r²SCAN relaxation and search for lower states, in the DFT code (107 atoms): 6,082 s on 32 vCPUs (Intel Xeon).", "r²SCAN saddle search and search for lower states, in the DFT code (107 atoms): 4,791 s on 32 vCPUs (Intel Xeon).", "RPBE relaxation and search for lower states of the perfect supercell, in the DFT code (108 atoms): 66 s on 32 vCPUs (AMD EPYC).", "RPBE relaxation and search for lower states, in the DFT code (107 atoms): 919 s on 32 vCPUs (AMD EPYC).", "RPBE saddle search and search for lower states, in the DFT code (107 atoms): 1,801 s on 32 vCPUs (Intel Xeon)."]}